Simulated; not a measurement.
{"formula": "C3H4LiN7O", "space_group": "P-1", "property": "Seebeck coefficient against doping and temperature", "of": {"carriers": "holes"}, "method": {"name": "Boltzmann equation at a constant relaxation time, on r²SCAN's bands with spin–orbit coupling and without rVV10", "program": "The DFT code and BoltzTraP2 26.3.1", "known_error": "In our only tests with gaps over 1 eV in r²SCAN, on three oxides and TiCoSb, whose gaps reach 2.2 eV, it fell short of all 14 measured coefficients, typically by a third. Our checks add no k-points between the lines that a note describes, so a value can occasionally be off by several times what they show, above all where many bands cross near an edge, as in a supercell."}, "notes": ["Each mass is that of one parabolic band with as many holes and the same conductivity or Seebeck coefficient.", "While one sign of carrier conducts, the coefficient depends on how the relaxation time changes with energy, and not on its length. The second set of values has scattering in proportion to the density of states, which in doped crystals missed measurements by more, nearly always falling short, and sometimes had the wrong sign.", "The highest power factor is sought among the dopings of 10¹⁷ to 10²¹ per cm³ that give the coefficient the carriers' own sign, and leave the Fermi level within 0.5 eV of the gap.", "Doping only moves the Fermi level in the static crystal's bands, which is crude at 10²¹ per cm³. Phonon drag and polarons are left out, and whether the crystal can be so doped or so heated isn't calculated.", "The remaining notes are on the crystal's structure and ground state.", "The gap in r²SCAN+rVV10 is typically 20 to 30% too narrow, by our tests."], "caution": "Some of these results are doubtful; see the notes after them.", "values": {"net_doping_per_cm3": [1e+18, 1e+19, 1e+20, 1e+21], "seebeck_coefficient_microvolt_per_K": {"300 K": [734, 536, 336, 130], "600 K": [766, 568, 368, 163], "900 K": [782, 584, 385, 180]}, "seebeck_coefficient_with_scattering_by_density_of_states_microvolt_per_K": {"300 K": [769, 570, 372, 167], "600 K": [801, 602, 403, 195], "900 K": [812, 614, 414, 207]}, "seebeck_coefficient_by_axis_microvolt_per_K": {"best conducting": {"300 K": [735, 537, 338, 131], "600 K": [767, 568, 369, 163], "900 K": [783, 584, 385, 180]}, "second": {"300 K": [656, 457, 258, 46], "600 K": [692, 493, 294, 84], "900 K": [713, 515, 315, 109]}, "third": {"300 K": [667, 468, 267, 45], "600 K": [693, 494, 294, 81], "900 K": [715, 517, 318, 112]}}, "conductivity_over_relaxation_time_1e18_per_ohm_m_s": {"300 K": [0.0064, 0.064, 0.64, 6.2], "600 K": [0.0061, 0.061, 0.6, 5.9], "900 K": [0.0058, 0.058, 0.58, 5.6]}, "conductivity_over_relaxation_time_by_axis_1e18_per_ohm_m_s": {"best conducting": {"300 K": [0.019, 0.19, 1.9, 18], "600 K": [0.018, 0.18, 1.8, 18], "900 K": [0.017, 0.17, 1.7, 17]}, "second": {"300 K": [0.00027, 0.0027, 0.025, 0.15], "600 K": [0.00014, 0.0014, 0.013, 0.092], "900 K": [9.3e-05, 0.00093, 0.009, 0.068]}, "third": {"300 K": [0.0001, 0.001, 0.0099, 0.061], "600 K": [5.5e-05, 0.00055, 0.0053, 0.037], "900 K": [3.8e-05, 0.00038, 0.0037, 0.027]}}, "fermi_level_below_the_valence_band_top_eV": {"300 K": [-0.17, -0.11, -0.05, 0.03], "600 K": [-0.37, -0.25, -0.13, 0.01], "900 K": [-0.58, -0.4, -0.22, -0.02]}, "conductivity_mass_in_electron_masses": {"300 K": [4.4, 4.4, 4.4, 4.5], "600 K": [4.7, 4.7, 4.7, 4.8], "900 K": [4.9, 4.9, 4.9, 5.0]}, "seebeck_mass_in_electron_masses": {"300 K": [6.4, 6.4, 6.3, 5.0], "600 K": [4.1, 4.1, 4.1, 3.4], "900 K": [3.1, 3.1, 3.1, 2.7]}, "highest_power_factor_over_relaxation_time_1e10_W_per_m_K2_s": {"300 K": 12, "600 K": 16, "900 K": 18}, "doping_at_that_power_factor_per_cm3": {"300 K": 6e+20, "600 K": 8e+20, "900 K": 9e+20}, "seebeck_coefficient_at_that_power_factor_microvolt_per_K": {"300 K": 184, "600 K": 188, "900 K": 190}, "gap_of_these_bands_eV": 4.07}, "structure": {"cell": {"a": 3.385, "b": 9.813, "c": 10.438, "alpha": 115.7, "beta": 89.79, "gamma": 99.26}, "sites": [["Li", "2i", 0.0112, 0.3208, 0.0007], ["C", "2i", 0.0815, 0.7614, 0.3146], ["C", "2i", 0.2056, 0.5496, 0.3126], ["C", "2i", 0.2854, 0.7755, 0.5478], ["O", "2i", 0.4545, 0.2152, 0.0009], ["N", "2i", 0.0266, 0.6554, 0.1828], ["N", "2i", 0.1058, 0.5213, 0.1815], ["N", "2i", 0.1945, 0.6998, 0.4006], ["N", "2i", 0.2611, 0.9222, 0.6256], ["N", "2i", 0.37, 0.9456, 0.7574], ["N", "2i", 0.4025, 0.707, 0.6227], ["N", "2i", 0.4531, 0.8191, 0.7557], ["H", "2i", 0.0414, 0.8796, 0.3529], ["H", "2i", 0.29, 0.4699, 0.3493], ["H", "2i", 0.4156, 0.114, 0.9153], ["H", "2i", 0.4645, 0.1954, 0.0865]], "relaxed_in": "r²SCAN+rVV10", "starting_structure": "a measured one from the Crystallography Open Database"}, "ground_state": {"method": "r²SCAN+rVV10", "program": "dft", "energy_above_hull_meV_per_atom": 234, "magnetic_order": "none"}, "notes_on_the_results": {"notes": ["The bands have a gap of 4.07 eV, against a gap of 4.07 eV without spin–orbit coupling.", "Within 0.3 eV of their top, the valence bands have maxima at the zone-boundary point k = (0, 0.5, 0) (one valley) and at Γ (one valley, 0.01 eV lower). Here k is in the reciprocal axes of the conventional cell. Valleys with a barrier of under 15 meV between them count as one. Where two bands cross, the interpolation can make the crossing look like a valley.", "The sums count the calculated bands' states within 1.2 eV of the band edges, with BoltzTraP2's limit on the Fermi function's argument (fd._FD_XMAX) set to 60. For the second set, our script finds the mean squared velocity at each energy in bins of 0.005 meV, on up to eight randomly shifted k-meshes.", "BoltzTraP2 interpolated the bands from 664 k-points that symmetry leaves distinct, and misses further points near the edges by about 1 meV. The crystal's lattice planes lie up to 9.4 Å apart, so each k-point near a band edge was put on a line of 12 across the zone, at right angles to those planes. As a check, the sums were repeated with lines of half as many, and with a Fourier series that is smoother from one line to the next, each time with other random shifts. That changes the given tables of Seebeck coefficients and conductivities by 1% or less, with a coefficient's size taken as at least 86 μV/K and at most 500.", "The values without an axis are for grains of all orientations side by side. In so low a symmetry the axes are the conductivity's principal ones, which are found anew at each doping and temperature. It can conduct under 5% as well along the second and along the third as it does at best, so the coefficient there is of little use."]}, "run_times": {"this_property": ["r²SCAN single point, 2 runs (32 atoms): 6 s (40 k-points) and 14 s (144 k-points) on 16 vCPUs (AMD EPYC).", "r²SCAN single point with band energies, 2 runs (32 atoms, 40 k-points): 8 s (bands at 29 k-points) and 16 s (bands at 101 k-points) on 16 vCPUs (AMD EPYC).", "r²SCAN+SOC single point with band energies, 2 runs (32 atoms, 40 k-points): 18 s (bands at 74 k-points) and 1.8 min (bands at 182 k-points) on 16 vCPUs.", "r²SCAN+SOC single point with band energies, 2 runs (32 atoms, 40 k-points, bands at 227 k-points): 1.9 to 3.6 min each on 16 vCPUs (Intel Xeon).", "BoltzTraP2, band interpolation and Boltzmann transport, 3 runs (32 atoms, 12 bands): from 22 s to 23 s (both of those: 664 irreducible k-points) on 4 vCPUs (AMD EPYC), summing to 67 s.", "BoltzTraP2, band interpolation and search for valleys (32 atoms, 12 bands, 216 irreducible k-points): 3 s on 4 vCPUs (Intel Xeon).", "Together these used 2.3 vCPU-hours."]}}